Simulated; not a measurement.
{"formula": "BaNi5Sb2", "space_group": "Immm", "property": "Mössbauer parameters", "of": {"nucleus": "121Sb"}, "method": {"name": "r²SCAN", "program": "dft", "known_error": "In our tests its isomer shifts missed 16 measured ones by 0.5 mm/s on average, and its quadrupole couplings missed 83 measured ones of various elements, three of them Sb's, by 10% in the median."}, "notes": ["The parameters are for atoms at rest. Velocities are for the γ ray of 37.13 keV. The coupling is eQVzz, for the ground level's tabulated quadrupole moment Q of −543 mb (Stone, IAEA, INDC(NDS)-0833, 2021).", "The isomer shift is against InSb, from the density at the nucleus by a straight line that is fitted to the measured shifts of 16 sites. In our tests that line put InSb itself at +0.47 mm/s, and not at zero. How well it ranks similar crystals hasn't been tested.", "Spin–orbit coupling is left out, which can move the gradients at and beside Sb. In our tests it moved some heavy elements' by next to nothing, and Bi's in Bi₂Se₃ by over half."], "structure": {"cell": {"a": 4.063, "b": 6.686, "c": 10.237}, "sites": [["Ba", "2a", 0, 0, 0], ["Ni", "2d", 0.5, 0, 0.5], ["Ni", "8l", 0, 0.1751, 0.3759], ["Sb", "4j", 0.5, 0, 0.2611]], "relaxed_in": "r²SCAN", "starting_structure": "a guess, made by putting other elements into a known structure and scaling its cell"}, "values": {"sites": {"Sb": {"isomer_shift_mm_per_s": 1.78, "quadrupole_coupling_mm_per_s": 5.62, "Vzz_1e21_V_per_m2": -12.8, "asymmetry": 0.3, "Vzz_axis": "along c (towards a neighbouring Ni)"}}}, "ground_state": {"method": "r²SCAN", "program": "dft", "energy_above_hull_meV_per_atom": 237, "magnetic_order": "none"}, "notes_on_the_results": {"notes": ["By Löwdin's projections, Sb's valence shell holds 1.57 s and 3.69 p electrons, of which the p orbital along the axis of Vzz holds 1.27 electrons, and the two across it 1.21 each on average. These counts move charge from anions to cations, so they compare only between sites with like neighbours, and to about 0.03 electron. In our tests an imbalance of under 0.2 electron followed the gradient poorly. In a few test crystals an s electron was worth about −19 mm/s of shift, and a p electron +1."]}, "run_times": {"this_property": ["r²SCAN single point with electric field gradients, 2 runs (8 atoms): 22 s (1,536 k-points) and 32 s (2,880 k-points) on 16 vCPUs (AMD EPYC).", "r²SCAN single point (8 atoms, 640 k-points): 33 s on 4 vCPUs (AMD EPYC).", "Together these used 17 vCPU-minutes."]}}